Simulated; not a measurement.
{"material": "amorphous Al₇₄Si₂₆ oxide", "family": "silicate glasses and oxynitrides", "design": {"base": "Al", "second": "Si", "second_percent": 26, "third": null, "third_percent": 0, "fourth": null, "fourth_percent": 0, "nitrogen": 0}, "nominal_atomic_percent": {"Al": 28.14, "O": 61.98, "Si": 9.89}, "method": "One cell of this glass, which learned potentials quenched from the melt and DFT then relaxed. One cell's values scatter about the glass's. Springs kept the hot anions from pairing. So fast a quench leaves more disorder than a real glass has, and the composition may really crystallise or unmix. VASP then calculated the cells in r²SCAN+rVV10 at one k-point, without spin. A cell counts as relaxed if no force is over 0.15 eV/Å. A learned potential proposes how the ions follow a strain or a field, and directions in which it slides are pinned. That can leave one cell's modulus a fifth too high. The moduli are Voigt's averages, an upper bound. Neighbours are counted within 1.32 times the cation's usual distance to its three nearest anions, and their means are over the cations. The mean bond length averages each kind of bond's median. The formation energy is from the elements' crystals and molecules, whose runs had their own cutoff and k-meshes, with no correction. The electrons' responses are plain r²SCAN's. The spectrum is of independent electrons on a finer mesh, with the empty bands raised by HSE06's shift. Tauc's line is fitted where α is 30,000 to 200,000 per cm, and no gap is given where it ends well below the cells' lowest transitions. The index is at 633 nm, from ε∞ in a finite field, with that spectrum's dispersion.", "check_against_measurements": {"summary": "Against measurements on dense films and bulk glasses of oxides and oxynitrides, this method's mean error, and its root-mean-square error in a change, were: density 1% low and 5% (45 cases); Young's modulus 18% low and 21% (29 cases); index 1% high and 3% (34 cases); dielectric constant κ 3% low and 37% (76 cases); Tauc gap 13% low and 23% (31 cases, and 1 with no value). Over amorphous materials of all sorts, they were 1% high and 2% for 50 bond lengths, and 1% high and 13% for 53 coordination numbers. No formation energy or thermal conductivity was compared.", "properties": {"density": {"bar": "met", "least_change_taken_as_resolved": "12%"}, "Young's modulus": {"bar": "missed, with an error in a change of 21% (23% among films), against a bar of 11% and 64% for predicting no change", "least_change_taken_as_resolved": "26%"}, "refractive index": {"bar": "missed, with an error in a change of 4.1% among films, against a bar of 3.5% and 19% for predicting no change", "least_change_taken_as_resolved": "7%"}, "dielectric constant κ": {"bar": "missed, with an error in a change of 37% (45% among films), against a bar of 15% and 90% for predicting no change", "least_change_taken_as_resolved": "45%"}, "Tauc gap": {"bar": "missed, with an error in a change of 23%, against a bar of 9% and 39% for predicting no change", "least_change_taken_as_resolved": "26%"}, "mean bond length": {"bar": "missed, with an error in a change of 2.7% among films, against a bar of 2% and 22% for predicting no change", "least_change_taken_as_resolved": "4%"}, "mean coordination number": {"bar": "missed, with an error in a change of 13% (15% among films), against a bar of 10% and 69% for predicting no change", "least_change_taken_as_resolved": "17%"}}}, "atoms_in_the_cell": {"Al": 28, "O": 60, "Si": 9}, "density_g_per_cm3": 2.803, "youngs_modulus_gpa": 129.236, "mean_coordination": 4.541, "mean_bond_length_angstrom": 1.779, "formation_energy_ev_per_atom": -3.122, "bulk_modulus_gpa": 97.764, "shear_modulus_gpa": 50.495, "failures": [], "structure_from_the_learned_potential": {"cubic_cell_side_angstrom": 10.528, "positions_angstrom": {"Al": [[9.927, 6.569, 10.447], [1.819, 9.904, 2.924], [9.062, 1.963, 9.195], [8.042, 9.619, 3.188], [8.094, 9.543, 9.829], [0.743, 5.641, 1.971], [3.613, 0.385, 7.005], [6.747, 4.361, 9.002], [8.357, 1.524, 1.727], [5.99, 7.341, 3.804], [0.603, 1.045, 0.315], [9.06, 4.035, 0.664], [10.067, 8.858, 1.342], [9.84, 3.904, 3.516], [2.704, 4.417, 3.31], [4.355, 2.038, 9.032], [5.268, 8.853, 6.594], [5.447, 7.262, 9.6], [8.324, 8.854, 6.492], [3.788, 5.689, 6.066], [8.662, 1.032, 5.147], [10.349, 8.33, 8.388], [4.083, 4.956, 9.059], [9.088, 5.882, 7.291], [6.822, 0.741, 7.557], [5.733, 8.869, 1.245], [2.928, 3.244, 6.373], [0.946, 1.311, 7.544]], "O": [[3.627, 3.424, 2.283], [10.394, 8.549, 6.538], [9.534, 2.891, 4.938], [8.771, 3.342, 2.261], [8.969, 8.139, 2.61], [8.144, 7.052, 6.334], [3.081, 4.186, 10.242], [4.646, 7.469, 1.015], [3.813, 1.882, 5.666], [8.363, 9.657, 4.935], [2.808, 1.766, 8.09], [4.93, 10.337, 1.115], [9.836, 2.66, 7.756], [8.163, 3.599, 9.719], [0.251, 0.781, 9.121], [8.448, 10.154, 1.158], [0.999, 4.085, 3.025], [7.462, 5.241, 7.646], [2.507, 5.905, 2.233], [8.443, 6.019, 0.922], [0.424, 7.246, 1.262], [6.734, 1.855, 1.232], [7.779, 0.749, 9.103], [2.746, 8.563, 2.415], [0.06, 4.898, 0.45], [9.608, 8.451, 10.228], [1.242, 2.753, 6.335], [5.994, 7.71, 5.477], [3.71, 6.839, 9.058], [8.47, 0.863, 3.348], [5.504, 5.407, 6.049], [9.586, 1.987, 0.422], [7.539, 1.649, 6.307], [3.321, 4.601, 7.453], [10.159, 4.937, 6.351], [4.393, 6.775, 3.533], [10.163, 0.602, 6.13], [9.77, 5.691, 3.159], [3.034, 4.489, 4.996], [5.124, 0.883, 7.997], [6.595, 8.547, 10.248], [3.051, 7.197, 6.513], [1.846, 10.456, 6.639], [5.28, 3.457, 8.702], [4.349, 2.028, 0.349], [0.757, 9.489, 4.232], [5.184, 1.308, 3.26], [9.913, 6.541, 8.666], [7.207, 6.231, 3.311], [2.749, 0.668, 3.546], [6.751, 9.655, 6.956], [5.73, 5.552, 9.802], [3.909, 9.195, 7.785], [1.807, 2.134, 0.767], [1.544, 8.293, 8.644], [5.892, 7.406, 7.841], [4.443, 10.126, 5.445], [8.757, 9.094, 8.197], [6.437, 8.826, 2.868], [0.685, 10.219, 1.507]], "Si": [[0.566, 9.805, 5.772], [4.089, 0.855, 4.387], [8.527, 6.536, 2.508], [5.314, 1.271, 1.602], [10.247, 3.358, 6.35], [3.095, 3.048, 0.825], [3.535, 7.212, 2.242], [6.56, 6.461, 6.665], [2.932, 7.859, 7.997]]}}, "structure_relaxed_by_dft": {"cubic_cell_side_angstrom": 10.525, "positions_angstrom": {"Al": [[9.929, 6.565, 10.436], [1.817, 9.904, 2.911], [9.062, 1.97, 9.197], [8.05, 9.619, 3.182], [8.095, 9.55, 9.826], [0.752, 5.633, 1.961], [3.61, 0.383, 7.0], [6.743, 4.359, 9.007], [8.356, 1.529, 1.727], [5.99, 7.339, 3.805], [0.6, 1.046, 0.316], [9.047, 4.048, 0.67], [10.068, 8.845, 1.337], [9.844, 3.896, 3.517], [2.712, 4.418, 3.311], [4.353, 2.033, 9.026], [5.272, 8.85, 6.605], [5.439, 7.264, 9.608], [8.328, 8.862, 6.494], [3.782, 5.68, 6.073], [8.667, 1.038, 5.138], [10.343, 8.324, 8.385], [4.082, 4.955, 9.06], [9.081, 5.878, 7.277], [6.82, 0.749, 7.548], [5.743, 8.872, 1.241], [2.924, 3.242, 6.378], [0.952, 1.302, 7.54]], "O": [[3.636, 3.42, 2.286], [10.396, 8.535, 6.534], [9.546, 2.871, 4.93], [8.767, 3.344, 2.263], [8.97, 8.134, 2.608], [8.134, 7.059, 6.338], [3.077, 4.181, 10.239], [4.65, 7.473, 1.0], [3.8, 1.88, 5.663], [8.366, 9.654, 4.933], [2.806, 1.759, 8.089], [4.926, 10.335, 1.118], [9.799, 2.679, 7.752], [8.158, 3.603, 9.726], [0.244, 0.801, 9.115], [8.443, 10.15, 1.154], [1.008, 4.078, 3.024], [7.455, 5.243, 7.65], [2.513, 5.897, 2.22], [8.44, 6.011, 0.926], [0.424, 7.238, 1.26], [6.734, 1.861, 1.227], [7.772, 0.757, 9.098], [2.74, 8.558, 2.403], [0.059, 4.893, 0.443], [9.598, 8.437, 10.222], [1.235, 2.755, 6.358], [5.977, 7.705, 5.479], [3.703, 6.836, 9.062], [8.489, 0.863, 3.342], [5.499, 5.395, 6.054], [9.582, 1.985, 0.428], [7.534, 1.652, 6.291], [3.324, 4.594, 7.457], [10.141, 4.942, 6.314], [4.395, 6.775, 3.519], [10.162, 0.598, 6.133], [9.777, 5.682, 3.155], [3.026, 4.487, 5.002], [5.122, 0.882, 7.986], [6.597, 8.548, 10.238], [3.035, 7.186, 6.519], [1.849, 10.446, 6.635], [5.28, 3.453, 8.703], [4.341, 2.021, 0.342], [0.757, 9.49, 4.222], [5.191, 1.308, 3.258], [9.903, 6.537, 8.655], [7.215, 6.23, 3.334], [2.753, 0.666, 3.54], [6.755, 9.654, 6.958], [5.726, 5.553, 9.799], [3.904, 9.193, 7.786], [1.807, 2.121, 0.786], [1.538, 8.298, 8.655], [5.879, 7.408, 7.846], [4.45, 10.123, 5.448], [8.768, 9.116, 8.193], [6.44, 8.82, 2.866], [0.686, 10.21, 1.499]], "Si": [[0.568, 9.794, 5.768], [4.093, 0.854, 4.386], [8.528, 6.53, 2.514], [5.311, 1.278, 1.597], [10.232, 3.358, 6.35], [3.092, 3.044, 0.829], [3.534, 7.211, 2.226], [6.549, 6.461, 6.667], [2.924, 7.857, 8.002]]}}, "run_times": ["melt and quench on the learned potential PET-MAD-S 1.6 (with VASP's single points, to correct its pressure), 6 runs (97 to 100 atoms): 4,912 to 6,642 s each on 4 vCPUs (AMD EPYC, Intel Xeon).", "r²SCAN+rVV10 relaxation in VASP, 6 runs (97 to 100 atoms): 165 to 815 s each on 16 vCPUs (AMD EPYC, Intel Xeon).", "r²SCAN response to a field in VASP, 4 runs (100 atoms): 798 to 1,053 s each on 16 vCPUs (AMD EPYC).", "r²SCAN response to a field in VASP (again, by damped steps, as the Born charges had missed their sum rule) (100 atoms): 676 s on 16 vCPUs (Intel Xeon).", "r²SCAN+rVV10 force constants in VASP, 4 runs (100 atoms): 365 to 678 s each on 16 vCPUs (AMD EPYC).", "r²SCAN+rVV10 elastic constants in VASP, 6 runs (97 to 100 atoms): 517 to 999 s each on 16 vCPUs (AMD EPYC, Intel Xeon).", "HSE06 levels in VASP, 4 runs (100 atoms): 101 to 207 s each on 16 vCPUs (AMD EPYC, Intel Xeon).", "r²SCAN optical spectrum in VASP, 4 runs (100 atoms): 263 to 502 s each on 16 vCPUs (AMD EPYC, Intel Xeon)."]}